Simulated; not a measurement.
{"formula": "K2LaBiTe4", "space_group": "P2/m", "property": "lattice thermal conductivity", "of": {"temperature_K": 600}, "method": {"name": "the phonons' Boltzmann equation with three-phonon, four-phonon and isotope scattering, and wave-like tunnelling between branches, on forces from r²SCAN+rVV10", "program": "The DFT code, phono3py 4.13 and FourPhonon 1.3, with our own scripts for the force constants", "known_error": "In our tests near 300 K, some in PBEsol, crystals that were too anharmonic for this method or had imaginary modes came out at 0.3 to 4 times the measured value."}, "notes": ["The crystal is taken as perfectly ordered, and any mixing of its elements on one kind of site, as in a solid solution, would usually lower the conductivity, and greatly if their masses differ widely.", "An element's sites are numbered in the order in which the structure lists them.", "Wavevectors q are in the reciprocal axes of the conventional cell.", "The vibrations are calculated without spin–orbit coupling, which can shift them with such heavy atoms.", "The remaining notes are on the crystal's structure and ground state.", "Without spin–orbit coupling, the gap in r²SCAN+rVV10 of a compound of Pb, Bi or Po can be far wider than the real one, as it is in PbTe and Bi₂Te₃.", "With spin–orbit coupling a gap in r²SCAN+rVV10 is usually too narrow, so it needn't be nearer the real one than the gap without."], "caution": "Some of these results are doubtful; see the notes after them.", "values": {"conductivity_W_per_m_K": null}, "structure": {"cell": {"a": 8.001, "b": 4.612, "c": 8.545, "beta": 108.18}, "sites": [["K", "1a", 0, 0, 0], ["K", "1e", 0.5, 0.5, 0], ["La", "1f", 0, 0.5, 0.5], ["Bi", "1g", 0.5, 0, 0.5], ["Te", "2m", 0.2456, 0, 0.7196], ["Te", "2n", 0.267, 0.5, 0.2833]], "relaxed_in": "r²SCAN+rVV10", "starting_structure": "a calculated one from the Alexandria database"}, "ground_state": {"method": "r²SCAN+rVV10", "program": "dft", "energy_above_hull_meV_per_atom": 11, "magnetic_order": "none"}, "notes_on_the_results": {"notes": ["The conductivity isn't settled, since in displacements as large as thermal motion's at 600 K the cubic forces are 32.7% of the harmonic ones, and we trust force constants of the lattice at rest only up to 30%. Its phonons' widths are on average 6.7% of their frequencies. The fitted force constants give no imaginary phonon.", "The solution itself came to 0.75 W/(m K), as a mean over directions. That and the figures below may be far off, and count as no values. In our tests, crystals that were too anharmonic mostly came out at 0.4 to 0.9 times their measured conductivities, but CuI at 4 times. The force constants were fitted to the forces in 178 randomly displaced supercells, with Born charges found by perturbation theory with r²SCAN.", "By direction, the solution came to 0.75 W/(m K) along a, 0.95 along b and 0.58 along c, and its principal values are 0.55, 0.75 and 0.95. The lowest lies 3° from the normal to a and b.", "The heat capacity is 1.10 MJ/(m³ K). In displacements as large as classical thermal motion's, the cubic forces are 33% of the harmonic ones. The strongest bonds set that figure, which says little of a loosely held atom. Over all the modes, most of which carry little heat, the phonons' widths are on average 6.7% of their frequencies, and would be 4.1% without four-phonon scattering. Four-phonon collisions make 18% of the scattering of those that carry the heat.", "Half of the heat is carried by phonons below 33 cm⁻¹, and nine tenths below 92, in a spectrum that reaches 161. Half is carried by free paths of over 6.9 nm, in modes that hold 2.7% of the heat capacity. Half is carried by phonons that are faster than 1.4 km/s, and half by those that live longer than 4.6 ps. These medians follow whichever modes still carry the heat, so more scattering can raise them.", "By frequency, in steps of 20 cm⁻¹ from zero, the shares of the heat are 24, 37, 18, 5, 9 and 4%, with 3% above 120. By branch, counted from the lowest at each wavevector, the first 6 carry 29, 19, 17, 6, 7 and 3%, and the other 18 together 20%.", "These are the 8 modes with the largest shares of the heat on this mesh of 1,377 wavevectors, each with its number of equivalent wavevectors, its frequency, speed and lifetime, and their joint share: branch 3 at q = (1/9, 0, 0), ×2, 15 cm⁻¹, 3.0 km/s, 35 ps, 2.2%; branch 1 at q = (0, 1/17, 1/9), ×4, 10 cm⁻¹, 1.6 km/s, 68 ps, 1.9%; branch 1 at q = (1/9, 0, −1/9), ×2, 8 cm⁻¹, 1.5 km/s, 130 ps, 1.8%; branch 3 at q = (0, 0, 1/9), ×2, 13 cm⁻¹, 2.7 km/s, 30 ps, 1.4%; branch 1 at q = (0, 1/17, 0), ×2, 6 cm⁻¹, 1.4 km/s, 89 ps, 1.1%; branch 2 at q = (1/9, 0, −1/9), ×2, 8 cm⁻¹, 1.4 km/s, 74 ps, 1.0%; branch 3 at q = (0, 1/17, 0), ×2, 14 cm⁻¹, 3.2 km/s, 15 ps, 1.0%; branch 3 at q = (1/9, 1/17, −1/9), ×4, 22 cm⁻¹, 3.1 km/s, 8.6 ps, 0.9%. The modes nearest Γ also stand for the longer waves that the mesh misses, so their shares, and those of the lowest frequencies, depend on the mesh. The four-phonon rates are sampled at random, so the lifetime and share of a mode that is scattered mostly that way can be far off.", "It would be 21% higher without four-phonon scattering, the same with one isotope of each element, and the same by relaxation times, which treat every collision as resisting the flow. Tunnelling between modes gives 23% of it, or 0.17 W/(m K), which is left out of the shares of the heat above. Our own correction for the longest sound waves, which phono3py's mesh samples poorly, gives 6% of the conductivity. In grains of 100 nm, whose walls scatter every phonon, it is 0.67 W/(m K), or 89% as much. That includes 0.17 W/(m K) of tunnelling, which was calculated again with the walls' scattering added to the modes' widths. Of the heat in those grains, tunnelling aside, half is carried below 37 cm⁻¹ and nine tenths below 95, and the lowest three branches carry 60%. With tunnelling, the conductivity within such a grain is 0.65 W/(m K) along a, 0.86 along b and 0.51 along c. Tunnelling isn't calculated again for the mean values without four-phonon scattering and with one isotope of each element, but is held at 0.17 W/(m K).", "By the fitted force constants, the lowest optical mode at Γ is 35 cm⁻¹, moving the atoms mostly along b, with 48% of its kinetic energy on Bi, 29% on Te (24% on Te1) and 18% on La; and the lowest mode of the waves that double the cell, at q = (0, 0, 1/2), is 26 cm⁻¹, moving the atoms mostly along b, with 64% of its kinetic energy on Bi and 31% on Te (20% on Te2 and 11% on Te1). Under 40 cm⁻¹ the fit can be off by tens of cm⁻¹, and can hide a weak instability. A mode can be low because its atoms are heavy, so these shares needn't show which atom is held most loosely.", "At 600 K its phonons are strongly damped. Heat then also shifts their frequencies, which is left out, and can change the value by a third or more.", "A separate calculation of its harmonic spectrum, by frozen waves, found no imaginary mode at its own wavevectors."]}, "run_times": {"this_property": ["Drawing of randomly displaced supercells: 2 s on 4 vCPUs (Intel Xeon).", "r²SCAN+rVV10 single point, 102 runs: from 7 s (40 atoms, 4 k-points) to 52 s (40 atoms, 9 k-points) on 16 vCPUs, summing to 33 min.", "r²SCAN+rVV10 single point, 80 runs: from 33 s (32 atoms, 4 k-points) to 52 s (24 atoms, 2×2×2 k-mesh) on 4 vCPUs (Intel Xeon), summing to 56 min.", "r²SCAN DFPT permittivity and Born charges with their ground state (8 atoms, 54 k-points, further k-points of its own for the field's response): 58 s on 16 vCPUs (Intel Xeon).", "phono3py and FourPhonon, phonon Boltzmann transport with three-phonon scattering and randomly sampled four-phonon processes, after a fit of force constants to given forces (8 atoms, 1,377 three-phonon q-points): 6.9 min on 16 vCPUs (AMD EPYC).", "Together these used 15 vCPU-hours."]}}